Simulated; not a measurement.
{"formula": "Zr5Ga2Ge", "space_group": "I4/mcm", "property": "a calculation that gave no result", "of": {"calculation": "magnetocrystalline anisotropy", "settings": {"functional": "r2SCAN", "self-consistent": false}}, "method": {"name": "magnetocrystalline anisotropy, for the crystal as relaxed in r²SCAN", "program": "dft"}, "notes": ["The remaining notes are on the crystal's structure and ground state.", "r²SCAN can give a metal moments that are too large, or that the real one lacks, and can choose the wrong order."], "structure": {"cell": {"a": 7.165, "c": 12.597}, "sites": [["Zr", "4c", 0, 0, 0], ["Zr", "16l", 0.1681, 0.6681, 0.1505], ["Ga", "8h", 0.3711, 0.8711, 0], ["Ge", "4a", 0, 0, 0.25]], "relaxed_in": "r²SCAN", "starting_structure": "a calculated one from the Alexandria database"}, "ground_state": {"method": "r²SCAN", "program": "dft", "energy_above_hull_meV_per_atom": 52, "magnetic_order": "ferromagnetic"}, "notes_on_the_results": {"notes": ["The anisotropy is not settled, since the spins' response to spin–orbit coupling could not be solved."]}, "run_times": {"this_calculation": ["r²SCAN single point with force-theorem magnetic anisotropy, stopped by an error (16 atoms, 147 k-points, spin-polarised): 61 s on 16 vCPUs (Intel Xeon)."]}}